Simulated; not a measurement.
{"series": "Capture at the (0/-1) level of Li_i in silicon, alone and with a neighbouring defect", "what_changes": "the neighbour", "about": "These values are gathered from the members' own records, and the series may have further members that aren't given here. A pair of members is compared in the methods that have both. The methods disagree on it if two put it in opposite orders, each by more than any stated margin, and it's otherwise too close to tell if one is within that margin. Signs are counted likewise. A percentage is null where the mean size is within the margin. Agreement between methods doesn't show that they're right.", "quantities": [{"quantity": "the level above the valence band, in eV", "methods_and_checks": ["DFT, in supercells of 120 to 224 sites, with the screened hybrid HSE06, r²SCAN with 1/ε∞ of exact exchange (DD-r²SCAN), the middle-range hybrid HISS and plain r²SCAN. Each has its own band edges and its own curves, along the line between the two charges' minima. A small v is a vacancy. HSE06's levels passed their lab check, missing 55 measured ones, mostly in Si, Ge and GaN, by 0.13 eV on average (10% of the gap), while HISS's and r²SCAN's failed it. HSE06's differences within a host missed by 0.14 eV, nearly their own mean size, its only three in oxides were about 0.4 eV too shallow, and no gate oxide or silicon nitride was checked."], "members": [{"member": "v_Si–Li_i", "note": "Its own record has further notes.", "HSE06": 0.69, "DD-r²SCAN": 0.69, "HISS": 0.9}, {"member": "Zn_Si–Li_i", "note": "Its own record has further notes.", "HSE06": 0.24, "DD-r²SCAN": 0.24, "HISS": 0.38}, {"member": "Pt_Si–Li_i", "note": "Its own record has further notes.", "HSE06": 0.91, "DD-r²SCAN": 0.86, "r²SCAN": 0.69}, {"member": "Au_Si–Li_i", "note": "Its own record has further notes.", "DD-r²SCAN": 0.74, "HISS": 0.91, "r²SCAN": 0.55}]}, {"quantity": "the mean of the two charges' relaxation energies, in eV", "methods_and_checks": ["DFT, in supercells of 120 to 224 sites, with the screened hybrid HSE06, r²SCAN with 1/ε∞ of exact exchange (DD-r²SCAN), the middle-range hybrid HISS and plain r²SCAN. Each has its own band edges and its own curves, along the line between the two charges' minima. A small v is a vacancy. These missed their lab check: 20 in HSE06, mostly in GaN, were too large by 0.17 eV on average (53% of their mean), as an offset and not a factor, though changes within a host were good to 28%."], "members": [{"member": "v_Si–Li_i", "note": "Its own record has further notes.", "HSE06": 0.17, "DD-r²SCAN": 0.17, "HISS": 0.21, "r²SCAN": 0.11}, {"member": "Zn_Si–Li_i", "note": "Its own record has further notes. HSE06's and DD-r²SCAN's rest on an extended curve.", "DD-r²SCAN": 0.09, "HISS": 0.18}, {"member": "Pt_Si–Li_i", "note": "Its own record has further notes.", "HSE06": 0.11, "HISS": 0.12, "r²SCAN": 0.08}, {"member": "Au_Si–Li_i", "note": "Its own record has further notes.", "HSE06": 0.11, "HISS": 0.12, "r²SCAN": 0.07}]}, {"quantity": "the classical barrier to capturing an electron, in eV, where the level is in the gap and the curves give one under 2.5", "methods_and_checks": ["DFT, in supercells of 120 to 224 sites, with the screened hybrid HSE06, r²SCAN with 1/ε∞ of exact exchange (DD-r²SCAN), the middle-range hybrid HISS and plain r²SCAN. Each has its own band edges and its own curves, along the line between the two charges' minima. A small v is a vacancy. These missed their lab check: half of 16 in HSE06 were 0.12 to 2.3 eV where the measured activation energy is under 0.09, so a high one doesn't show that the real capture is slow."], "members": [{"member": "v_Si–Li_i", "note": "Its own record has further notes. HSE06's, DD-r²SCAN's, HISS's and r²SCAN's rest on an extended curve.", "HSE06": 0.09, "HISS": 0.08}, {"member": "Zn_Si–Li_i", "note": "Its own record has further notes. HSE06's, DD-r²SCAN's and HISS's rest on an extended curve."}, {"member": "Pt_Si–Li_i", "note": "Its own record has further notes.", "HSE06": 0.04, "DD-r²SCAN": 0.09, "r²SCAN": 0.0}, {"member": "Au_Si–Li_i", "note": "Its own record has further notes. HSE06's is 0.2 to 0.5, by where the extension begins. HISS's rests on an extended curve. In HSE06 the range of the electron's barrier includes an extension from a point at which two orbitals seem to mix, which tends to be too high."}]}, {"quantity": "the classical barrier to capturing a hole, in eV, where the level is in the gap and the curves give one under 2.5", "methods_and_checks": ["DFT, in supercells of 120 to 224 sites, with the screened hybrid HSE06, r²SCAN with 1/ε∞ of exact exchange (DD-r²SCAN), the middle-range hybrid HISS and plain r²SCAN. Each has its own band edges and its own curves, along the line between the two charges' minima. A small v is a vacancy. These missed their lab check: half of 16 in HSE06 were 0.12 to 2.3 eV where the measured activation energy is under 0.09, so a high one doesn't show that the real capture is slow."], "members": [{"member": "v_Si–Li_i", "note": "Its own record has further notes. HSE06's, DD-r²SCAN's, HISS's and r²SCAN's rest on an extended curve."}, {"member": "Zn_Si–Li_i", "note": "Its own record has further notes. HSE06's is 0.0 to 0.2, by where the extension begins. HISS's rests on an extended curve. In HSE06 the range of the hole's barrier includes an extension from a point at which two orbitals seem to mix, which tends to be too high."}, {"member": "Pt_Si–Li_i", "note": "Its own record has further notes. HSE06's and HISS's rest on an extended curve."}, {"member": "Au_Si–Li_i", "note": "Its own record has further notes. HSE06's, DD-r²SCAN's, HISS's and r²SCAN's rest on an extended curve."}]}]}